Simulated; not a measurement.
{"formula": "Sr3CaMnO6", "space_group": "R-3c", "property": "relaxed structure and formation energy", "method": {"name": "r²SCAN+U (U = 1.7 eV on Mn)", "program": "dft", "known_error": "On oxides and halides with a U in our tests, it missed measured formation enthalpies by 0.03 eV per atom and volumes by 1% on average. Its competing phases and elements may have used any of our builds. Put on one zero, their energies agreed within 0.13 meV per atom in nine of ten, but about one magnetic run in fifty ended in another state."}, "notes": ["A learned potential took the relaxation's first steps, and DFT finished it. No distortion of lower symmetry was looked for, except any that an order of spins or orbitals brings, so the crystal may be unstable against one.", "The hull is built from a list of measured and predicted phases of these elements, in the same method. Most of those were relaxed by a learned potential and then loosely by DFT, which in a few left the potential's cell as it was.", "The energies of the metals with a U, and of O₂, F₂ and Cl₂, each have a shift that is fitted to measured formation enthalpies.", "The formation energy is relative to fcc Sr (ferromagnetic in r²SCAN, unlike the real metal; the moments lower that metal by about 8 meV per Sr atom), fcc Ca, Mn's fitted energy and O₂'s fitted energy.", "Our list of phases has no other structure of this formula, so none was compared.", "In our tests on oxides, the gap in r²SCAN with a U missed measured ones by 0.5 eV on average, and was about as often too wide as too narrow.", "r²SCAN+U can choose the wrong magnetic order, or give one to a crystal that really has none."], "structure": {"cell": {"a": 9.634, "c": 11.371}, "sites": [["Sr", "18e", 0.3643, 0, 0.25], ["Ca", "6a", 0, 0, 0.25], ["Mn", "6b", 0, 0, 0], ["O", "36f", 0.0217, 0.1733, 0.3988]], "relaxed_in": "r²SCAN+U (U = 1.7 eV on Mn)", "before_relaxation": {"source": "a guess, made by putting other elements into another crystal's structure, and relaxing or resizing it with learned potentials", "space_group": "R-3c", "cell": {"a": 9.647, "c": 11.369}, "sites": [["Sr", "18e", 0.3644, 0, 0.25], ["Ca", "6a", 0, 0, 0.25], ["Mn", "6b", 0, 0, 0], ["O", "36f", 0.0209, 0.1727, 0.3988]]}}, "values": {"formation_energy_eV_per_atom": -2.911, "energy_above_hull_meV_per_atom": 0, "band_gap_eV": 2.94, "gap_is_direct": false, "least_direct_gap_eV": 3.01, "density_g_per_cm3": 4.95, "volume_Å3_per_atom": 13.85, "magnetic_order": "antiferromagnetic", "kind_of_order_is_decided_in_this_method": true, "net_moment_μB_per_formula_unit": 0.0, "dimensions_of_bonding": 3, "is_polar": false, "nearest_neighbours_Å": {"Mn–O": 1.95, "Ca–O": 2.31, "Sr–O": 2.58}, "neighbours": {"Sr": "8 O (4 at 2.58, 2 at 2.62 and 2 at 2.72 Å)", "Ca": "6 O at 2.31 Å [distorted CaO₆ trigonal prism]", "Mn": "6 O at 1.95 Å [MnO₆ octahedron]", "O": "1 Mn at 1.95 Å, 1 Ca at 2.31 Å and 4 Sr (2 at 2.58, 1 at 2.62 and 1 at 2.72 Å)"}, "shortest_distances_of_other_pairs_Å": {"Ca–Mn": 2.84, "Sr–Mn": 3.22, "Sr–Ca": 3.51, "Sr–Sr": 3.61}, "lowest_mixture_of_other_formulas": [{"formula": "Sr2MnO4", "space_group": "I4/mmm", "share_of_atoms": 0.636, "formation_energy_eV_per_atom": -2.74, "structure_is_from": "the Materials Project"}, {"formula": "CaO", "space_group": "Fm-3m", "share_of_atoms": 0.182, "formation_energy_eV_per_atom": -3.293, "structure_is_from": "the Materials Project"}, {"formula": "SrO", "space_group": "Fm-3m", "share_of_atoms": 0.182, "formation_energy_eV_per_atom": -3.05, "structure_is_from": "the Materials Project"}], "energy_above_that_mixture_meV_per_atom": -15}, "notes_on_the_results": {"notes": ["Through its 8 O, Sr shares faces with 4 Sr and 2 Mn, edges with 4 Sr and 3 Ca, and corners with 4 Sr, 2 Ca and 2 Mn. Through its 6 O, Ca shares faces with 2 Mn, edges with 9 Sr, and corners with 6 Sr. Through its 6 O, Mn shares faces with 6 Sr and 2 Ca, and corners with 6 Sr.", "The relaxed crystal is itself among the listed phases, one built by analogy with a form of Sr₃CaIrO₆.", "Occupations of the d shells' natural orbitals, out of 1 for each spin, with U = 1.7 eV on Mn: Mn, majority 0.99 × 3, 0.51 × 2 and minority 0.32 × 2, 0.13 × 3.", "The band gap is indirect, from the zone-boundary point k = (0, 1, 0.5) to the zone-boundary point k = (0.5, 0, 0.5). The least direct gap lies at Γ. Here k is in the reciprocal axes of the conventional cell."]}, "run_times": {"relaxation_and_ground_state": ["The learned potential PET-OMat, first guess at the structure, which DFT may not use (22 atoms): 8 s on 4 vCPUs (AMD EPYC).", "r²SCAN+U single point, 4 runs (spin-polarised): from 13 s (22 atoms, 32 k-points, light settings) to 34 s (44 atoms, 16 k-points, light settings) on 4 vCPUs (AMD EPYC), summing to 77 s.", "r²SCAN+U single point, 5 runs (spin-polarised): from 9 s (22 atoms, 128 k-points) to 17 s (44 atoms, 16 k-points, light settings) on 16 vCPUs (AMD EPYC), summing to 67 s.", "r²SCAN+U relaxation (22 atoms, 32 k-points, spin-polarised, 6 steps): 14 s on 16 vCPUs (AMD EPYC).", "r²SCAN+U single point (22 atoms, 32 k-points, light settings): 10 s on 4 vCPUs (AMD EPYC).", "r²SCAN+U single point with band energies, 2 runs (22 atoms, 128 k-points, spin-polarised): 19 s (bands at 35 k-points) and 24 s (bands at 55 k-points) on 16 vCPUs (AMD EPYC).", "Together these used 39 vCPU-minutes."]}}